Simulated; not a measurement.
{"formula": "NaCo2FeF8", "space_group": "Cmmm", "property": "effective masses", "method": {"name": "r²SCAN+U without spin–orbit coupling or phonons, as the bare bands' conductivity masses, averaged over each edge's carriers at 300 K", "program": "The DFT code and BoltzTraP2 26.3.1"}, "notes": ["A carrier's mass is the harmonic mean over directions.", "The distance to the next band is the least at one k-point, among the states within 0.1 eV of the edge.", "The moments are held in their order, which a real crystal may have lost at 300 K. Another order, even of nearly the same energy, can halve or double a heavy mass.", "Values are capped at 50 mₑ. A heavier mass is only rough, and the interpolation's noise can make it far too light.", "These masses can depend strongly on the U, and with the same U two codes differed by a quarter in one of our tests. Real carriers in such a crystal may hop as small polarons, which are left out.", "The remaining notes are on the crystal's structure and ground state.", "In our tests on five chlorides and bromides, the gap in r²SCAN with a U was up to 1.5 eV too narrow. We have tested no fluoride, whose gap may be several eV too narrow.", "r²SCAN+U can choose the wrong magnetic order, or give one to a crystal that really has none."], "caution": "Some of these results are doubtful; see the notes after them.", "structure": {"cell": {"a": 6.708, "b": 6.75, "c": 6.403}, "sites": [["Na", "2a", 0, 0, 0], ["Co", "4l", 0, 0.5, 0.2482], ["Fe", "2d", 0, 0, 0.5], ["F", "4i", 0, 0.3176, 0], ["F", "4j", 0, 0.2962, 0.5], ["F", "8o", 0.1987, 0, 0.2825]], "relaxed_in": "r²SCAN+U (U = 2.3 eV on Co and 2.5 eV on Fe)", "starting_structure": "a calculated one from the Alexandria database"}, "values": {"electron_mass_mₑ": "over 50", "electron_masses_by_direction_mₑ": {"along b": 34, "along a": 48, "along c": "over 50"}, "electron_density_of_states_mass_mₑ": 25, "effective_density_of_conduction_states_at_300_K_per_cm3": 3.1e+21, "distance_to_the_next_conduction_band_of_its_spin_eV": 0.0, "hole_mass_mₑ": 42, "hole_masses_by_direction_mₑ": {"along a": 20, "along b": "over 50", "along c": "over 50"}, "hole_density_of_states_mass_mₑ": 22, "effective_density_of_valence_states_at_300_K_per_cm3": 2.5e+21, "distance_to_the_next_valence_band_of_its_spin_eV": 0.0}, "ground_state": {"method": "r²SCAN+U", "program": "dft", "energy_above_hull_meV_per_atom": 18, "magnetic_order": "antiferromagnetic"}, "notes_on_the_results": {"notes": ["Electrons: 33.7 mₑ along b, 48.2 along a and over 100000 along c, with a harmonic mean of 60. Their density-of-states mass, with all bands and valleys, is 24.9 mₑ. At the edge's own wavevector, the next band of its spin lies 0.08 eV higher. Among the states within 0.1 eV of the edge, that vertical distance falls to zero.", "Holes: 19.7 mₑ along a, 52 along b and over 470 along c, with a harmonic mean of 41.6. Their density-of-states mass, with all bands and valleys, is 21.6 mₑ. At the edge's own wavevector, the next band of its spin lies 0.02 eV lower. Among the states within 0.1 eV of the edge, that vertical distance falls to zero.", "The magnetic cell is twice as large as the crystal's primitive cell. That folds the bands, so the next band can be the same one, brought from another wavevector.", "The interpolation failed our checks on a uniform k-mesh of 216 points, so these masses are from one of 486, with any finer points near the band edges."], "on_the_method": {"known_error": "We have no test on magnets or on bands as narrow as its electrons' and holes', whose masses depend strongly on the functional and the U, and whose real carriers often hop as small polarons."}}, "run_times": {"this_property": ["r²SCAN+U single point with band energies, 10 runs (24 atoms, 128 k-points, spin-polarised): from 14 s (bands at 1 k-point) to 2.0 min (bands at 320 k-points) on 16 vCPUs, summing to 11 min.", "BoltzTraP2, band interpolation and Boltzmann transport, 2 runs (24 atoms, 14 bands): 5 s (71 irreducible k-points) and 7 s (236 irreducible k-points) on 4 vCPUs (AMD EPYC).", "Together these used 2.9 vCPU-hours."]}}